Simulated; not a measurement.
{"material": "amorphous Ti₄₈Lu₄₀Zr₁₂ oxide", "family": "amorphous high-κ oxides", "design": {"base": "Ti", "second": "Lu", "second_percent": 40, "third": "Zr", "third_percent": 12, "fourth": null, "fourth_percent": 0, "nitrogen": 0}, "nominal_atomic_percent": {"Lu": 14.29, "O": 64.29, "Ti": 17.14, "Zr": 4.29}, "method": "The learned potential PET-MAD-S 1.6 cooled 6 melts of about 98 atoms (starting temperature 3500 to 4400 K) at 77 to 97 K/ps, with its pressure corrected to DFT's, to 45% of their starting temperature, and then to 300 K in a few ps. r²SCAN+rVV10 then relaxed each glass's atoms and volume at 0 K. Springs kept the hot anions from pairing. So fast a quench leaves more disorder than a real glass has, and the composition may really crystallise or unmix. VASP then calculated the cells in r²SCAN+rVV10 at one k-point, without spin. A cell counts as relaxed if no force is over 0.15 eV/Å. A learned potential proposes how the ions follow a strain or a field, and directions in which it slides are pinned. That can leave one cell's modulus a fifth too high. The moduli are Voigt's averages, an upper bound. Neighbours are counted within 1.32 times the cation's usual distance to its three nearest anions, and their means are over the cations. The mean bond length averages each kind of bond's median. The formation energy is from the elements' crystals and molecules, whose runs had their own cutoff and k-meshes, with no correction. The electrons' responses are plain r²SCAN's. The spectrum is of independent electrons on a finer mesh, with the empty bands raised by HSE06's shift. Tauc's line is fitted where α is 30,000 to 200,000 per cm, and no gap is given where it ends well below the cells' lowest transitions. The index is at 633 nm, from ε∞ in a finite field, with that spectrum's dispersion.", "check_against_measurements": {"summary": "Against measurements on dense films and bulk glasses of oxides and oxynitrides, this method's mean error, and its root-mean-square error in a change, were: density 1% low and 5% (45 cases); Young's modulus 18% low and 21% (29 cases); index 1% high and 3% (34 cases); dielectric constant κ 3% low and 37% (76 cases); Tauc gap 13% low and 23% (31 cases, and 1 with no value). Over amorphous materials of all sorts, they were 1% high and 2% for 50 bond lengths, and 1% high and 13% for 53 coordination numbers. No formation energy or thermal conductivity was compared.", "properties": {"density": {"bar": "met", "least_change_taken_as_resolved": "12%"}, "Young's modulus": {"bar": "missed, with an error in a change of 21% (23% among films), against a bar of 11% and 64% for predicting no change", "least_change_taken_as_resolved": "26%"}, "refractive index": {"bar": "missed, with an error in a change of 4.1% among films, against a bar of 3.5% and 19% for predicting no change", "least_change_taken_as_resolved": "7%"}, "dielectric constant κ": {"bar": "missed, with an error in a change of 37% (45% among films), against a bar of 15% and 90% for predicting no change", "least_change_taken_as_resolved": "57%"}, "Tauc gap": {"bar": "missed, with an error in a change of 23%, against a bar of 9% and 39% for predicting no change", "least_change_taken_as_resolved": "26%"}, "mean bond length": {"bar": "missed, with an error in a change of 2.7% among films, against a bar of 2% and 22% for predicting no change", "least_change_taken_as_resolved": "4%"}, "mean coordination number": {"bar": "missed, with an error in a change of 13% (15% among films), against a bar of 10% and 69% for predicting no change", "least_change_taken_as_resolved": "17%"}}}, "density_g_per_cm3": {"mean": 6.422, "standard_error": 0.036, "cells": 6}, "youngs_modulus_gpa": {"mean": 117.822, "standard_error": 4.19, "cells": 6}, "refractive_index": {"mean": 2.207, "standard_error": 0.009, "cells": 4}, "static_dielectric_constant": {"mean": 23.6, "standard_error": 1.024, "cells": 4}, "tauc_gap_ev": {"mean": 4.313, "standard_error": 0.046, "cells": 4}, "mean_coordination": {"mean": 6.085, "standard_error": 0.038, "cells": 6}, "mean_bond_length_angstrom": {"mean": 2.101, "standard_error": 0.002, "cells": 6}, "formation_energy_ev_per_atom": {"mean": -3.554, "standard_error": 0.006, "cells": 6}, "reuss_lower_bound_on_youngs_modulus_gpa": 91.335, "neighbours": {"Lu": {"O": {"number": 6.833, "median_distance_angstrom": 2.26}}, "O": {"Lu": {"number": 1.511, "median_distance_angstrom": 2.26}, "Ti": {"number": 1.442, "median_distance_angstrom": 1.924}, "Zr": {"number": 0.426, "median_distance_angstrom": 2.135}}, "Ti": {"O": {"number": 5.373, "median_distance_angstrom": 1.924}}, "Zr": {"O": {"number": 6.48, "median_distance_angstrom": 2.135}}}, "spectrum": {"note": "Near and below the gap it includes the defect states that so fast a quench leaves.", "photon_energy_ev": [3.3, 3.8, 4.3, 4.8, 5.3, 5.8, 6.3, 6.8, 7.3], "epsilon_2": [0.0, 0.0, 0.033, 0.698, 2.644, 4.368, 4.539, 4.445, 4.756]}, "notes_on_the_results": {"remarks": ["HSE06's highest filled and lowest empty levels at Γ, which may be a defect's, lie 4.34, 3.95, 4.32, 4.39 eV apart in the cells. It puts the six levels on each side of the gap 1.24 eV further apart, on average, than r²SCAN does.", "Tauc's line is fitted to the cells' mean r²SCAN spectrum of independent electrons, raised by that much, where α is 30,000 to 200,000 cm⁻¹. α first reaches 10,000 cm⁻¹ at 4.45 eV and 100,000 cm⁻¹ at 4.95 eV.", "The cells' own indices are 2.220, 2.219, 2.207, 2.181, and those cells' mean density is 6.424 g/cm³."]}, "run_times": ["melt and quench on the learned potential PET-MAD-S 1.6 (with VASP's single points, to correct its pressure), 6 runs (98 to 101 atoms): 5,930 to 9,531 s each on 4 vCPUs (AMD EPYC).", "r²SCAN+rVV10 relaxation in VASP, 6 runs (98 to 101 atoms): 1,806 to 9,459 s each on 16 vCPUs (AMD EPYC, Intel Xeon).", "r²SCAN response to a field in VASP, 4 runs (98 to 101 atoms): 1,794 to 3,997 s each on 16 vCPUs (AMD EPYC, Intel Xeon).", "r²SCAN+rVV10 force constants in VASP, 4 runs (98 to 101 atoms): 1,477 to 1,729 s each on 16 vCPUs (AMD EPYC, Intel Xeon).", "r²SCAN+rVV10 elastic constants in VASP, 6 runs (98 to 101 atoms): 2,564 to 4,748 s each on 16 vCPUs (AMD EPYC, Intel Xeon).", "HSE06 levels in VASP, 4 runs (98 to 101 atoms): 477 to 887 s each on 16 vCPUs (AMD EPYC, Intel Xeon).", "r²SCAN optical spectrum in VASP, 4 runs (98 to 101 atoms): 868 to 1,124 s each on 16 vCPUs (AMD EPYC, Intel Xeon)."]}